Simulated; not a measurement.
{"formula": "YCuO2", "space_group": "R-3m", "property": "Seebeck coefficient against doping and temperature", "of": {"carriers": "holes"}, "method": {"name": "Boltzmann equation at a constant relaxation time, on r²SCAN's bands with spin–orbit coupling", "program": "The DFT code and BoltzTraP2 26.3.1"}, "notes": ["BoltzTraP2 interpolated the bands from 271 k-points that symmetry leaves distinct, and misses further points near the edges by about 1 meV.", "Each mass is that of one parabolic band with as many holes and the same conductivity or Seebeck coefficient.", "The values without an axis are for grains of all orientations side by side.", "While one sign of carrier conducts, the coefficient depends on how the relaxation time changes with energy, and not on its length. The second set of values has scattering in proportion to the density of states, which in doped crystals missed measurements by more, nearly always falling short, and sometimes had the wrong sign.", "Doping only moves the Fermi level in the static crystal's bands, which is crude at 10²¹ per cm³. Phonon drag and polarons are left out, and whether the crystal can be so doped or so heated isn't calculated.", "The remaining notes are on the crystal's structure and ground state.", "r²SCAN binds monovalent Cu in oxides too weakly against divalent Cu and the metal, by about 0.1 eV for each Cu atom in our test against measurement. So it makes Cu₂O unstable against CuO and Cu, though the real one is stable.", "r²SCAN puts Cu's and Ag's filled d levels too high, so such a compound's gap is typically 0.8 to 1.5 eV too narrow, and can close."], "caution": "Some of these results are doubtful; see the notes after them.", "values": {"net_doping_per_cm3": [1e+18, 1e+19, 1e+20, 1e+21], "seebeck_coefficient_microvolt_per_K": {"300 K": [811, 613, 414, 217], "600 K": [862, 664, 465, 266], "900 K": [890, 692, 494, 295]}, "seebeck_coefficient_with_scattering_by_density_of_states_microvolt_per_K": {"300 K": [798, 600, 402, 210], "600 K": [857, 658, 460, 261], "900 K": [877, 679, 480, 280]}, "seebeck_coefficient_by_axis_microvolt_per_K": {"a": {"300 K": [814, 616, 417, 219], "600 K": [859, 660, 462, 262], "900 K": [880, 682, 484, 284]}, "c": {"300 K": [784, 586, 388, 191], "600 K": [894, 696, 498, 306], "900 K": [965, 766, 568, 373]}}, "conductivity_over_relaxation_time_1e18_per_ohm_m_s": {"300 K": [0.0088, 0.088, 0.88, 8.8], "600 K": [0.0083, 0.083, 0.82, 8.2], "900 K": [0.0073, 0.073, 0.73, 7.2]}, "conductivity_over_relaxation_time_by_axis_1e18_per_ohm_m_s": {"a": {"300 K": [0.012, 0.12, 1.2, 12], "600 K": [0.011, 0.11, 1.1, 11], "900 K": [0.0097, 0.097, 0.97, 9.5]}, "c": {"300 K": [0.0025, 0.025, 0.25, 2.3], "600 K": [0.0023, 0.023, 0.23, 2.2], "900 K": [0.0026, 0.026, 0.26, 2.7]}}, "fermi_level_below_the_valence_band_top_eV": {"300 K": [-0.19, -0.13, -0.07, 0.0], "600 K": [-0.41, -0.29, -0.17, -0.05], "900 K": [-0.66, -0.48, -0.3, -0.12]}, "conductivity_mass_in_electron_masses": {"300 K": [3.2, 3.2, 3.2, 3.2], "600 K": [3.4, 3.4, 3.4, 3.4], "900 K": [3.8, 3.8, 3.9, 3.9]}, "seebeck_mass_in_electron_masses": {"300 K": [12, 12, 12, 11], "600 K": [8.7, 8.7, 8.6, 8.3], "900 K": [7.2, 7.2, 7.2, 7.0]}, "highest_power_factor_over_relaxation_time_1e10_W_per_m_K2_s": {"300 K": 41, "600 K": 58, "900 K": 63}, "doping_at_that_power_factor_per_cm3": {"300 K": 1e+21, "600 K": 1e+21, "900 K": 1e+21}, "seebeck_coefficient_at_that_power_factor_microvolt_per_K": {"300 K": 217, "600 K": 266, "900 K": 295}, "gap_of_these_bands_eV": 2.89}, "structure": {"cell": {"a": 3.533, "c": 17}, "sites": [["Y", "3a", 0, 0, 0], ["Cu", "3b", 0, 0, 0.5], ["O", "6c", 0, 0, 0.3936]], "relaxed_in": "r²SCAN", "starting_structure": "a calculated one from the Materials Project"}, "ground_state": {"method": "r²SCAN", "program": "dft", "energy_above_hull_meV_per_atom": 21, "magnetic_order": "none"}, "notes_on_the_results": {"notes": ["The bands have a gap of 2.89 eV, against a gap of 2.92 eV without spin–orbit coupling.", "Within 0.3 eV of their top, the valence bands have maxima at a point near k = (0.36, 0.28, 0.5) (2 valleys), at the zone-boundary point k = (0, 0, 1.5) (one valley, 0.08 eV lower), at the zone-boundary point k = (0, 0, 1.5) (one valley, 0.18 eV lower) and at the zone-boundary point k = (0.5, 0, 0.5) (3 valleys, 0.25 eV lower). Here k is in the reciprocal axes of the conventional cell. Valleys with a barrier of under 15 meV between them count as one.", "The highest power factor is sought among the dopings of 10¹⁷ to 10²¹ per cm³ that give the coefficient the carriers' own sign, and leave the Fermi level within 0.5 eV of the gap. At 300, 600 and 900 K it is still rising at one of those limits."], "on_the_method": {"known_error": "In our only tests with gaps over 1 eV in r²SCAN, on three oxides and TiCoSb, whose gaps reach 2.2 eV, it fell short of all 14 measured coefficients, typically by a third."}}, "run_times": {"this_property": ["r²SCAN+SOC single point with band energies, 2 runs (4 atoms, 196 k-points): 5 s (bands at 41 k-points) and 10 s (bands at 88 k-points) on 4 vCPUs (AMD EPYC).", "r²SCAN+SOC single point with band energies (4 atoms, 196 k-points, bands at 178 k-points): 8 s on 16 vCPUs (AMD EPYC).", "BoltzTraP2, band interpolation and Boltzmann transport (4 atoms, 5 bands, 271 irreducible k-points): 12 s on 4 vCPUs (Intel Xeon).", "BoltzTraP2, band interpolation and search for valleys (4 atoms, 5 bands, 271 irreducible k-points): 9 s on 4 vCPUs (Intel Xeon).", "Together these used 4.5 vCPU-minutes."]}}